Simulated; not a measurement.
{"formula": "Ca2Al2SiO7", "space_group": "P2_1", "property": "relaxed structure and formation energy", "method": {"name": "r²SCAN", "program": "dft", "known_error": "On oxides and halides in our tests, it missed measured formation enthalpies by 0.07 eV per atom and volumes by 1% on average. Its competing phases and elements may have used any of our builds. Put on one zero, their energies agreed within 0.13 meV per atom in nine of ten, but about one magnetic run in fifty ended in another state."}, "notes": ["A learned potential took the relaxation's first steps, and DFT finished it. No distortion of lower symmetry was looked for, except any that an order of spins or orbitals brings, so the crystal may be unstable against one.", "The hull is built from a list of measured and predicted phases of these elements, in the same method. Most of those were relaxed by a learned potential and then loosely by DFT, which in a few left the potential's cell as it was.", "A label such as Ca1 counts that element's sites, in the structure's order.", "The formation energy is relative to fcc Ca, fcc Al, diamond Si and O₂ molecules.", "The relaxed crystal is itself among the listed phases, one from the Materials Project.", "The gap in r²SCAN is typically 20 to 30% too narrow, by our tests."], "values": {"formation_energy_eV_per_atom": -3.322, "energy_above_hull_meV_per_atom": 0, "cohesive_energy_eV_per_atom": 6.31, "band_gap_eV": 5.11, "gap_is_direct": false, "least_direct_gap_eV": 5.46, "density_g_per_cm3": 3.06, "volume_Å3_per_atom": 12.42, "magnetic_order": "none", "dimensions_of_bonding": 3, "is_polar": true, "nearest_neighbours_Å": {"Si–O": 1.6, "Al–O": 1.71, "Ca–O": 2.38}, "neighbours": {"Ca1": "8 O at 2.42 to 2.82 Å [distorted CaO₈ square antiprism]", "Ca2": "8 O at 2.38 to 3.10 Å and 1 Al at 3.07 Å [1 more O at 3.72 Å]", "Al1 and Al2": "4 O at 1.71 to 1.77 Å [AlO₄ tetrahedron, angles 101 to 119°]", "Si": "4 O at 1.60 to 1.65 Å [SiO₄ tetrahedron, angles 103 to 116°]", "O1": "1 Al at 1.71 Å and 3 Ca (1 at 2.38, 1 at 2.42 and 1 at 2.45 Å)", "O2": "1 Si at 1.60 Å and 3 Ca (1 at 2.48, 1 at 2.65 and 1 at 2.71 Å)", "O3 and O6": "1 Si at 1.64 to 1.65 Å, 1 Al at 1.76 to 1.77 Å (Si–O–Al 118 to 119°) and 2 Ca (1 at 2.43 to 2.44 and 1 at 2.82 to 3.10 Å)", "O4": "2 Al at 1.74 and 1.76 Å (117° apart) and 2 Ca at 2.41 and 2.61 Å", "O5": "2 Al at 1.74 and 1.75 Å (118° apart) and 2 Ca at 2.43 and 2.80 Å", "O7": "1 Si at 1.63 Å, 1 Al at 1.77 Å (Si–O–Al 132°) and 2 Ca at 2.44 Å"}, "shortest_distances_of_other_pairs_Å": {"Al–Si": 2.93, "Al–Al": 2.99, "Ca–Si": 3.1, "Ca–Ca": 3.51}, "lowest_mixture_of_other_formulas": [{"formula": "CaAl2O4", "space_group": "P2_1/m", "share_of_atoms": 0.438, "formation_energy_eV_per_atom": -3.327, "structure_is_from": "the Materials Project"}, {"formula": "Ca3Al2Si3O12", "space_group": "Ia-3d", "share_of_atoms": 0.417, "formation_energy_eV_per_atom": -3.313, "structure_is_from": "the Materials Project"}, {"formula": "Ca2SiO4", "space_group": "Pnma", "share_of_atoms": 0.146, "formation_energy_eV_per_atom": -3.327, "structure_is_from": "the Materials Project"}], "energy_above_that_mixture_meV_per_atom": -1}, "measured": ["Measured on Ca2Al2SiO7 (gehlenite, P-421m): density 3.038 g/cm³ (298 K, specific gravity).", "Measured on Ca2Al2SiO7 (melilite, P-421m): density 3.0387 g/cm³ (298 K, X-ray density).", "Measured on Ca2Al2SiO7 (phase not stated): density 3.048 g/cm³ (298 K, tetragonal).", "Measured on Ca2Al2SiO7 (gehlenite, P-421m): formation enthalpy -945.55 kcal/mol (298 K).", "Measured on Ca2Al2SiO7 (gehlenite, P-421m): formation enthalpy -953 kcal/mol (298 K).", "Measured on Ca2Al2SiO7 (gehlenite, P-421m): formation enthalpy -3986 kJ/mol (298 K).", "Measured on Ca2Al2SiO7 (tetragonal, P-421m): optical gap 5.74 eV (powder, host absorption edge, undoped, diffuse reflectance).", "Measured on Ca2Al2SiO7 (P-421m): volume 12.57 Å³/atom (diffraction)."], "structure": {"cell": {"a": 5.044, "b": 7.674, "c": 7.698, "beta": 90.76}, "sites": [["Ca", "2a", 0.0042, 0, 0.3974], ["Ca", "2a", 0.0213, 0.32, 0.0721], ["Al", "2a", 0.4626, 0.5251, 0.8938], ["Al", "2a", 0.4982, 0.6662, 0.256], ["Si", "2a", 0.4472, 0.8114, 0.6068], ["O", "2a", 0.1978, 0.0247, 0.1119], ["O", "2a", 0.236, 0.3097, 0.3968], ["O", "2a", 0.2996, 0.7491, 0.425], ["O", "2a", 0.3023, 0.3338, 0.8216], ["O", "2a", 0.3077, 0.5741, 0.0902], ["O", "2a", 0.3105, 0.0008, 0.6441], ["O", "2a", 0.3204, 0.6832, 0.7535]], "relaxed_in": "r²SCAN", "before_relaxation": {"source": "a calculated one from the Alexandria database", "space_group": "P2_1", "cell": {"a": 5.106, "b": 7.751, "c": 7.773, "beta": 90.77}, "sites": [["Ca", "2a", 0.0054, 0, 0.3974], ["Ca", "2a", 0.0217, 0.3215, 0.0724], ["Al", "2a", 0.463, 0.5261, 0.8935], ["Al", "2a", 0.4986, 0.6671, 0.2554], ["Si", "2a", 0.449, 0.8124, 0.6065], ["O", "2a", 0.1978, 0.0249, 0.1109], ["O", "2a", 0.2351, 0.3107, 0.3967], ["O", "2a", 0.3015, 0.7519, 0.4239], ["O", "2a", 0.3025, 0.3345, 0.8229], ["O", "2a", 0.3081, 0.5756, 0.0895], ["O", "2a", 0.3116, 0.0015, 0.6445], ["O", "2a", 0.3205, 0.6832, 0.752]]}}, "notes_on_the_results": {"notes": ["Through its 8 O, Ca1 shares a face with 1 Ca, edges with 4 Ca, 1 Al and 2 Si, and corners with 5 Al and 2 Si. Through its 8 O, Ca2 shares a face with 1 Ca, edges with 4 Ca, 2 Al and 1 Si, and corners with 6 Al and 1 Si. Through its 4 O, Al1 shares edges with 3 Ca, and corners with 3 Ca, 2 Al (Al–O–Al 117 to 118°) and 1 Si. Through its 4 O, Al2 shares corners with 8 Ca, 2 Al (Al–O–Al 117 to 118°) and 2 Si. Through its 4 O, Si shares edges with 3 Ca, and corners with 3 Ca and 3 Al.", "Learned potentials relaxed some other structures of this formula and put them higher, and DFT didn't calculate them, so one may still be lower. The nearest are in space groups P-42_1m and P2_12_12_1, and are estimated to lie about 25 and 190 meV per atom higher.", "No moments survive from a start with parallel spins.", "The band gap is indirect, from the zone-boundary point k = (0.5, 0, 0) to Γ. The least direct gap lies at Γ. Here k is in the reciprocal axes of the conventional cell."]}, "run_times": {"relaxation_and_ground_state": ["The learned potential PET-MAD, first guess at the structure, which DFT may not use (24 atoms): 19 s on 4 vCPUs (AMD EPYC).", "r²SCAN single point, 2 runs (24 atoms): 15 s (45 k-points, spin-polarised) and 15 s (128 k-points) on 16 vCPUs (AMD EPYC).", "r²SCAN relaxation (24 atoms, 45 k-points, 5 steps): 13 s on 16 vCPUs (AMD EPYC).", "r²SCAN single point with band energies (24 atoms, 45 k-points, bands at 99 k-points): 27 s on 16 vCPUs (AMD EPYC).", "r²SCAN single point with band energies (24 atoms, 45 k-points, bands at 10 k-points): 26 s on 4 vCPUs (AMD EPYC).", "Together these used 22 vCPU-minutes."]}}